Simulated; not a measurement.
{"fragment": "Al(C2H5)3", "formula": "AlC6H15", "covered_by": "acac*, 2 in the cell, or 1.1 a nm²", "abbreviations": {"acac": "acetylacetonate, C5H7O2"}, "face": "θ-CuAl₂(001)", "about": "Part of a network of reactions for the thermal atomic layer deposition of CuAl2 on itself. The slab was cut from the crystal at rev-vdW-DF2's lattice (a = 6.044, c = 4.870 Å), and is 7.1 Å thick, with its lowest 55% of atoms held and Al outermost. In rev-vdW-DF2 it had the lowest surface energy of 29 endings of 9 low-index faces that aren't polar, each in its smallest cell, at chemical potentials midway between those of the film's equilibria with its two neighbouring solids. In rev-vdW-DF2's tests of this slab with Cl, CO and an adatom, a finer k-mesh than the energies' moved an energy of adsorption by up to 0.07 eV (5.8%), a wider cell (where the site was the same) by 0.02 eV (1.8%), and more held layers by 0.10 eV (8.0%), where the percentages are of those energies' mean size. The film is taken to be this form of the crystal, though it may grow in another, or be amorphous.", "method": "Plane-wave PAW DFT in our DFT code. rev-vdW-DF2 made the structures and vibrations, from starts that learned potentials proposed, and r²SCAN+rVV10, optB88-vdW and RPBE are single points on those structures. optB88-vdW is close kin to rev-vdW-DF2, so their agreement shows little. RPBE has no dispersion, so it binds large fragments too weakly, to the slab and to each other. A star marks what is adsorbed. Energies are electronic, with no zero-point energy unless they say so. PET-MAD ran with D3 dispersion. The slab is Al80Cu30, with its lowest 60 atoms held, in a cell of 1.83 nm² by 27.5 Å, with a dipole correction. Its k-mesh is 2×2 shifted for structures and 3×3 for energies, which are extrapolated from a Gaussian smearing of 0.2 eV. Each energy had a search for lower electronic states. rev-vdW-DF2's also tested for a magnet, and the other methods have spin only where it found one. In a bond or a structure the slab's atoms are marked (s) and the layer's (l), and z is from the slab's highest atom under the layer alone. Atoms count as bonded within 1.22 times the sum of their covalent radii plus 0.1 Å, and hollows of different stacking aren't told apart. Wavenumbers are with the slab held still, so by the reduced mass the stretch of a bond to one of its atoms is too low, by up to about half where that atom is much the lighter. The layer is held still too, so the stretch of a heavy atom's bond to one of its light atoms can be several times too low. The layer's copies are spectators, and whatever the equation names is added to them. Every structure has that same count, which stay whole on the slab but are arranged anew, and its energy is taken against the layer alone, as its own search arranged it, which needn't be the lowest way. What is added can squeeze the spectators into the rest of a small cell, which can cost more than on a wide face at this coverage. Only a metal atom that is added, bare or in a complex, may bond to spectators, and not if one of its ligands is their like. Any other bond to one counts as another species, and so as another step. Whether such a layer would form, or last at a process's temperature, isn't tested here.", "the_layer_alone_in_rev-vdW-DF2": {"copies_by_their_bonds": {"C to 1 Al; O to 1 Al; O to 2 Al": 1, "C to 1 Al; O to 2 Al (×2)": 1}}, "known_errors": ["Against 9 binding energies of H, O and small molecules on Ru, Rh and Ir, derived from measurements, the mean absolute error was 0.33 eV (29% of the mean size) in rev-vdW-DF2, 0.49 (43%) in r²SCAN+rVV10, 0.33 (29%) in optB88-vdW and 0.29 (25%) in RPBE. In rev-vdW-DF2, all of them were too strong. RPBE's error is mostly that of NH₃ and two alkanes, which it binds too weakly or not at all. In rev-vdW-DF2, 7 differences between them of over 0.2 eV (0.61 on average) were 25% off, and 100% had the right sign. So rev-vdW-DF2 missed our pass mark (0.2 eV and 25%, with differences under 50% off and 85% right in sign). Trends between faces are barely tested. No measured case had a halogen, a precursor or a large ligand, or was on Mo or a compound.", "In all 26 whole reactions that were checked against tabulated enthalpies (of metal halides, carbonyls and RuO₄), all four methods put the way from the gaseous precursor to the film too far uphill, by a mean 1.6 to 1.9 eV a molecule (47% to 57% of the mean size). Their spread doesn't show this error, and how it's shared among the steps is unknown.", "That check is of clean faces. Among spectators only two values were checked, water's binding among O on Ru and CO's barrier to burning among O on Rh (with 0.44 of a layer, against the measured 0.5), and the mean absolute error was 0.18 eV (20% of the mean size) in rev-vdW-DF2, 0.33 (37%) in r²SCAN+rVV10, 0.18 (21%) in optB88-vdW and 0.27 (30%) in RPBE. These are too few for a pass.", "A lower arrangement may exist. A fragment that is no step's reactant has seldom had such a start.", "Of 161 random states and tops on covered faces, a search twice as long from another seed found one lower by over 0.1 eV for 29 (18%), by 1.12 eV at most, and only a higher one for 25. It found one for 1 of the 2 that had none.", "In 14 random cases with no spin in the narrower cells, VASP's r²SCAN+rVV10 gave the saddles' heights over their two ends within 0.008 eV of this program's on average (1.0% of their mean size), and 0.04 eV at worst."], "search": "The learned potential PET-MAD relaxed 56 starts, and then 32 changes to the lowest. The starts brought the free molecule down onto the layer or into a hole in it, or took its poses from the clean face, so a lower form may lie behind a barrier. Some were set aside, as it broke up (8 starts). Another learned potential relaxed the lowest again. DFT relaxed 5 of the proposed structures.", "reaction": "Al(C2H5)3(g) → Al(C2H5)3*", "its_energy_eV": {"covered": {"rev-vdW-DF2": -1.44, "r²SCAN+rVV10": -1.58, "optB88-vdW": -1.58, "RPBE": -0.02, "range": "1.56 eV, 135% of their mean size (0.14 eV without RPBE)", "signs": "too near zero to tell"}, "clean": {"rev-vdW-DF2": -1.23, "r²SCAN+rVV10": -1.34, "optB88-vdW": -1.29, "RPBE": -0.02}}, "rise_from_the_clean_face_eV": {"rev-vdW-DF2": -0.21, "r²SCAN+rVV10": -0.24, "optB88-vdW": -0.29, "RPBE": -0.01, "range": "0.28 eV, 149% of their mean size (0.08 eV without RPBE)", "signs": "too near zero to tell"}, "entrance": "PET-MAD pressed the molecule through the layer onto the slab and lifted it off in several ways, and DFT relaxed only the highest point of the lowest one or two, with the height of its centre held and springs that keep its bonds from stretching far, which can raise it. A point whose layer then moved by over 0.8 Å is passed over, so the easiest way in may be lower. It lay 5.3 Å from the slab, and at -0.09 eV against the free molecule in rev-vdW-DF2. So no clear barrier over the gas was seen, but the potential may hide one further in. The layer moved by up to 0.8 Å in that relaxation, so a point further in may lie higher.", "in_rev-vdW-DF2": {"bonded": "Al to 2 Al; C to 1 Al", "bonded_on_the_clean_face": "Al to 2 Al; C to 1 Al", "bonds_to_the_slab_Å": {"Al1–Al(s)": [2.67, 2.72], "C2–Al(s)": [2.21]}, "own_bonds_Å": {"Al1–C2": 2.23, "C2–C5": 1.53, "Al1–C9": 2.0, "C9–C12": 1.53, "Al1–C16": 1.99, "C16–C19": 1.54}, "bader_charge_e": -0.3, "bader_charges_e": {"Al1": 2.01, "C2": -0.84, "C5": 0.03, "C9": -0.64, "C12": 0.03, "C16": -0.63, "C19": 0.03}, "work_function_eV": {"the_layer_alone": 3.69, "with_it": 3.7}, "wavenumbers_cm-1": "44 57 66 84 90 98 115 124 133 144 163 169 208 213 222 258 277 315 382 492 518 568 602 611 874 889 897 927 929 951 976 980 989 1163 1165 1180 1183 1208 1209 1354 1354 1359 1383 1384 1394 1422 1433 1435 1446 1447 1453 2841 2873 2887 2902 2905 2907 2910 2911 2916 2957 2959 2960 2969 2979 2995", "to_the_nearest_spectators_Å": ["H15–H(l) 2.34", "H4–O(l) 2.51"], "structure_Å": "Al1 0.00 0.00 1.89; C2 0.87 2.04 2.12; H3 0.28 1.72 3.01; H4 0.44 3.05 1.99; C5 2.35 2.13 2.54; H6 2.92 2.77 1.84; H7 2.85 1.15 2.54; H8 2.46 2.58 3.54; C9 -1.77 0.09 2.82; H10 -2.49 0.78 2.34; H11 -1.57 0.54 3.81; C12 -2.40 -1.30 3.00; H13 -2.71 -1.73 2.04; H14 -1.69 -2.01 3.46; H15 -3.29 -1.27 3.65; C16 1.33 -1.22 2.74; H17 2.33 -1.14 2.27; H18 1.00 -2.25 2.50; C19 1.45 -1.05 4.26; H20 0.48 -1.19 4.76; H21 1.81 -0.05 4.54; H22 2.15 -1.77 4.71; Al(s) -0.24 -0.87 -0.63; Al(s) 0.62 1.79 -0.06; H(l) -5.57 -1.39 3.11; O(l) -0.39 5.35 1.45"}, "notes": ["Some of the clean face's values are from a cell of another width."], "doubts": ["Some of these results are doubtful; see the notes after them."], "notes_on_the_results": {"doubts": ["Al(C2H5)3*, with the layer, moves an atom of the slab by about 0.76 Å, so it doesn't simply lie on the face as that was cut.", "On PET-MAD 8 of 56 starts of Al(C2H5)3* broke up, so it may split where it reaches the slab, as most of those starts put it in a ready hole in the layer. Its state is only the lowest that stayed whole."]}, "run_times": ["a search for a fragment's layers with the learned potential PET-MAD (250 atoms): 6,349 s on 16 vCPUs (AMD EPYC).", "anneals by molecular dynamics, and relaxations with a learned potential, and not DFT (138 atoms): 85 s on one shared H100.", "relaxations with a learned potential, and not DFT, 2 runs (138 to 160 atoms): 2 to 3 s each on one shared H100.", "rev-vdW-DF2 relaxation of a slab in our DFT code, 9 runs (138 to 160 atoms): 132 to 2,105 s each on 16 vCPUs (AMD EPYC, Intel Xeon).", "rev-vdW-DF2 single point on a slab in our DFT code, with a search for lower electronic states, 6 runs (138 to 160 atoms): 54 to 531 s each on 16 vCPUs (AMD EPYC, Intel Xeon).", "a search for a fragment's poses with the learned potential PET-MAD (132 atoms): 2,181 s on 16 vCPUs (AMD EPYC).", "a search for a fragment's poses among spectators with the learned potential PET-MAD (160 atoms): 1,900 s on 16 vCPUs (AMD EPYC).", "r²SCAN+rVV10 single point on a slab in our DFT code, with a search for lower electronic states, 4 runs (138 to 160 atoms): 199 to 826 s each on 16 vCPUs (AMD EPYC, Intel Xeon).", "optB88-vdW single point on a slab in our DFT code, with a search for lower electronic states, 4 runs (138 to 160 atoms): 88 to 289 s each on 16 vCPUs (AMD EPYC, Intel Xeon).", "RPBE single point on a slab in our DFT code, with a search for lower electronic states, 4 runs (138 to 160 atoms): 58 to 287 s each on 16 vCPUs (AMD EPYC, Intel Xeon).", "rev-vdW-DF2 force constants of an adsorbate by finite differences in our DFT code, 4 runs (160 atoms): 1,058 to 1,748 s each on 16 vCPUs (AMD EPYC, Intel Xeon).", "rev-vdW-DF2 relaxation with a molecule's height held in our DFT code, with the learned potential PET-MAD choosing the steps, 2 runs (160 atoms): 231 to 333 s each on 16 vCPUs (AMD EPYC)."]}